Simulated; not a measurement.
{"formula": "Rb4ZnSb2", "space_group": "R-3m", "property": "lattice thermal conductivity", "of": {"temperature_K": 600}, "method": {"name": "the phonons' Boltzmann equation with three-phonon, four-phonon and isotope scattering, and wave-like tunnelling between branches, on forces from r²SCAN+rVV10", "program": "The DFT code, phono3py 4.13 and FourPhonon 1.3, with our own scripts for the force constants", "known_error": "In our tests near 300 K, some in PBEsol, crystals that were too anharmonic for this method or had imaginary modes came out at 0.3 to 4 times the measured value."}, "notes": ["The crystal is taken as perfectly ordered, and any mixing of its elements on one kind of site, as in a solid solution, would usually lower the conductivity, and greatly if their masses differ widely.", "An element's sites are numbered in the order in which the structure lists them.", "Wavevectors q are in the reciprocal axes of the conventional cell.", "The values leave out spin–orbit coupling.", "The remaining notes are on the crystal's structure and ground state.", "Without spin–orbit coupling, a narrow gap in r²SCAN+rVV10 of a compound of Sb, Te, Hg or Tl can be too wide as well as too narrow."], "caution": "Some of these results are doubtful; see the notes after them.", "values": {"conductivity_W_per_m_K": null}, "structure": {"cell": {"a": 6.184, "c": 29.403}, "sites": [["Rb", "6c", 0, 0, 0.2081], ["Rb", "6c", 0, 0, 0.3755], ["Zn", "3a", 0, 0, 0], ["Sb", "6c", 0, 0, 0.0839]], "relaxed_in": "r²SCAN+rVV10", "starting_structure": "a calculated one, made by putting other elements into a structure from the Materials Project or the Crystallography Open Database and relaxing it with the learned potential PET-OMat"}, "ground_state": {"method": "r²SCAN+rVV10", "program": "dft", "energy_above_hull_meV_per_atom": 8, "magnetic_order": "none"}, "notes_on_the_results": {"notes": ["The conductivity isn't settled, since in displacements as large as thermal motion's at 600 K the cubic forces are 39.7% of the harmonic ones, and we trust force constants of the lattice at rest only up to 30%. The fitted force constants give no imaginary phonon.", "Its phonons' widths are on average 10.3% of their frequencies, where we trust this perturbation theory only up to 8%. Without four-phonon scattering, whose calculated rates are unsure once they are so high, the mean width would be 6.4%. The solution itself came to 0.41 W/(m K), as a mean over directions. That and the figures below may be far off, and count as no values. In our tests, crystals that were too anharmonic mostly came out at 0.4 to 0.9 times their measured conductivities, but CuI at 4 times. The force constants were fitted to the forces in 114 randomly displaced supercells, with Born charges found by perturbation theory with r²SCAN.", "By direction, the solution came to 0.42 W/(m K) in the plane of a and b, and 0.37 along c.", "The heat capacity is 0.89 MJ/(m³ K). In displacements as large as classical thermal motion's, the cubic forces are 40% of the harmonic ones. The strongest bonds set that figure, which says little of a loosely held atom. Over all the modes, most of which carry little heat, the phonons' widths are on average 10.3% of their frequencies, and would be 6.4% without four-phonon scattering. Four-phonon collisions make 24% of the scattering of those that carry the heat.", "Half of the heat is carried by phonons below 22 cm⁻¹, and nine tenths below 52, in a spectrum that reaches 294 and whose widest gap runs from 156 to 283. Half is carried by free paths of over 5.9 nm, in modes that hold 1.8% of the heat capacity. Half is carried by phonons that are faster than 1.3 km/s, and half by those that live longer than 3.9 ps. These medians follow whichever modes still carry the heat, so more scattering can raise them.", "By frequency, in steps of 10 cm⁻¹ from zero, the shares of the heat are 9, 36, 22, 12, 9, 5 and 3%, with 4% above 70. By branch, counted from the lowest at each wavevector, the first 6 carry 25, 22, 18, 10, 10 and 4%, and the other 15 together 11%.", "These are the 8 modes with the largest shares of the heat on this mesh of 1,521 wavevectors, each with its number of equivalent wavevectors, its frequency, speed and lifetime, and their joint share: branch 3 at q = (1/13, 0, 0), ×6, 12 cm⁻¹, 2.5 km/s, 24 ps, 4.9%; branch 2 at q = (1/13, 0, 0), ×6, 7 cm⁻¹, 1.4 km/s, 51 ps, 3.3%; branch 3 at q = (0, 1/13, 1/3), ×6, 14 cm⁻¹, 2.4 km/s, 16 ps, 2.3%; branch 3 at q = (1/13, 0, 1/3), ×6, 15 cm⁻¹, 2.4 km/s, 13 ps, 1.9%; branch 3 at q = (0, 0, 1/3), ×2, 12 cm⁻¹, 3.1 km/s, 20 ps, 1.6%; branch 2 at q = (1/13, 1/13, 1/3), ×12, 13 cm⁻¹, 1.8 km/s, 11 ps, 1.5%; branch 2 at q = (1/13, 0, 1/3), ×6, 10 cm⁻¹, 1.7 km/s, 18 ps, 1.4%; branch 1 at q = (1/13, 0, 1/3), ×6, 7 cm⁻¹, 1.2 km/s, 35 ps, 1.4%. The modes nearest Γ also stand for the longer waves that the mesh misses, so their shares, and those of the lowest frequencies, depend on the mesh. The four-phonon rates are sampled at random, so the lifetime and share of a mode that is scattered mostly that way can be far off.", "It would be 27% higher without four-phonon scattering, the same with one isotope of each element, and 2% lower by relaxation times, which treat every collision as resisting the flow. Tunnelling between modes gives 24% of it, or 0.10 W/(m K), which is left out of the shares of the heat above. Our own correction for the longest sound waves, which phono3py's mesh samples poorly, gives 7% of the conductivity. In grains of 100 nm, whose walls scatter every phonon, it is 0.37 W/(m K), or 90% as much. That includes 0.10 W/(m K) of tunnelling, which was calculated again with the walls' scattering added to the modes' widths. Of the heat in those grains, tunnelling aside, half is carried below 24 cm⁻¹ and nine tenths below 54, and the lowest three branches carry 61%. With tunnelling, the conductivity within such a grain is 0.38 W/(m K) along a, 0.38 along b and 0.34 along c. Tunnelling isn't calculated again for the mean values without four-phonon scattering and with one isotope of each element, but is held at 0.10 W/(m K).", "By the fitted force constants, the lowest optical mode at Γ is 23 cm⁻¹, moving the atoms mostly perpendicular to c, with 57% of its kinetic energy on Sb and 43% on Rb (25% on Rb1 and 19% on Rb2); and the lowest mode of the waves that double the cell, at q = (0, 0, 3/2), is 12 cm⁻¹, moving the atoms mostly perpendicular to c, with 50% of its kinetic energy on Sb and 50% on Rb (34% on Rb1 and 16% on Rb2). Under 40 cm⁻¹ the fit can be off by tens of cm⁻¹, and can hide a weak instability. A mode can be low because its atoms are heavy, so these shares needn't show which atom is held most loosely.", "At 600 K its phonons are strongly damped. Heat then also shifts their frequencies, which is left out, and can change the value by a third or more.", "A separate calculation of its harmonic spectrum, by frozen waves, found no imaginary mode at its own wavevectors.", "The remaining notes are on the crystal's structure and ground state.", "The crystal lies 8 meV per atom above another structure of this formula, one from our own calculations in space group C222_1."]}, "run_times": {"this_property": ["Drawing of randomly displaced supercells: 1 s on 4 vCPUs (AMD EPYC).", "r²SCAN+rVV10 single point, 98 runs: from 5 s (21 atoms, 9 k-points) to 52 s (35 atoms, 12 k-points) on 16 vCPUs, summing to 26 min.", "r²SCAN+rVV10 single point, 20 runs (21 atoms): from 23 s to 36 s (both of those: 2×2×2 k-mesh) on 4 vCPUs (Intel Xeon), summing to 10 min.", "r²SCAN DFPT permittivity and Born charges with their ground state (7 atoms, 108 k-points, further k-points of its own for the field's response): 27 s on 16 vCPUs (Intel Xeon).", "phono3py and FourPhonon, phonon Boltzmann transport with three-phonon scattering and randomly sampled four-phonon processes, after a fit of force constants to given forces (7 atoms, 1,521 three-phonon q-points): 3.7 min on 16 vCPUs (AMD EPYC).", "Together these used 8.7 vCPU-hours."]}}